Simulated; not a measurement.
{"formula": "MgSO4", "space_group": "Pnma", "property": "electric field gradients and quadrupole couplings", "method": {"name": "r²SCAN", "program": "dft", "known_error": "In our tests on 74 crystals, 83 quadrupole couplings of various elements lay typically 10% from the measured ones, and within 25% four times in five, though small ones can be far off."}, "notes": ["The gradients are for atoms at rest. Vzz is the tensor's principal value of largest size. A coupling is the size of eQVzz/h, for the isotope's tabulated quadrupole moment Q (Stone, IAEA, INDC(NDS)-0833, 2021). A site's number counts its element's sites in the structure's order.", "The remaining notes are on the crystal's structure and ground state.", "The gap in r²SCAN is typically 20 to 30% too narrow, by our tests."], "caution": "Some of these results are doubtful; see the notes after them.", "structure": {"cell": {"a": 8.611, "b": 6.66, "c": 4.756}, "sites": [["Mg", "4a", 0, 0, 0], ["S", "4c", 0.1788, 0.25, 0.476], ["O", "4c", 0.1244, 0.25, 0.7728], ["O", "4c", 0.3529, 0.25, 0.4613], ["O", "8d", 0.1249, 0.0674, 0.3367]], "relaxed_in": "r²SCAN", "starting_structure": "a measured one from the Crystallography Open Database"}, "values": {"sites": {"Mg": {"Vzz_1e21_V_per_m2": 2.24, "asymmetry": 0.98, "isotope": "25Mg", "quadrupole_coupling_size_MHz": 10.8, "highest_NQR_line_MHz": 2.86}, "S": {"Vzz_1e21_V_per_m2": 0.93, "asymmetry": 0.41, "isotope": "33S", "quadrupole_coupling_size_MHz": 1.57, "highest_NQR_line_MHz": 0.806}, "O1": {"Vzz_1e21_V_per_m2": 14.3, "asymmetry": 0.2, "isotope": "17O", "quadrupole_coupling_size_MHz": 8.85, "highest_NQR_line_MHz": 2.63}, "O2": {"Vzz_1e21_V_per_m2": 14.5, "asymmetry": 0.25, "isotope": "17O", "quadrupole_coupling_size_MHz": 8.98, "highest_NQR_line_MHz": 2.66}, "O3": {"Vzz_1e21_V_per_m2": 13.6, "asymmetry": 0.17, "isotope": "17O", "quadrupole_coupling_size_MHz": 8.42, "highest_NQR_line_MHz": 2.51}}}, "measured": ["Measured on MgSO4 (Cmcm): field gradient asymmetry 0.91 (for S, by solid-state NMR).", "Measured on MgSO4 (Cmcm): quadrupole coupling 2.14 MHz (for S, for ³³S, by solid-state NMR)."], "ground_state": {"method": "r²SCAN", "program": "dft", "energy_above_hull_meV_per_atom": 5, "magnetic_order": "none"}, "notes_on_the_results": {"notes": ["Where the asymmetry is near 1, Vzz's sign and axis say little.", "The remaining notes are on the crystal's structure and ground state.", "The crystal lies 5 meV per atom above another structure of this formula, a measured one (COD 2300128) in space group Cmcm."]}, "run_times": {"this_property": ["r²SCAN single point with electric field gradients (24 atoms, 144 k-points): 8 s on 4 vCPUs (AMD EPYC)."]}}